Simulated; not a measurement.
{"film": "hydrogenated amorphous silicon carbide (SiC:H) with 42% H", "guest": "Mg", "charge": "0", "method": "Plane-wave PAW DFT in our DFT code, at Γ, in fixed periodic cells with one added atom of the guest. Many starts were proposed by a learned potential, and r²SCAN found every structure here, with a cutoff of 330 eV, coarse grids and a held total spin. Energies are single points at those structures, with a free spin and the program's search for lower electronic states, in r²SCAN, r²SCAN+rVV10 and PBEsol at 570 eV, and in HSE06 and DD-PBE0 at 510 eV. (The cutoffs are smooth, and the program's warnings quote their upper ends, 10% higher.) Another method may prefer another site, spin or path than r²SCAN's. DD-PBE0 is PBE0 with 1/ε∞ of exact exchange, here 0.24. A full shell with a wide gap was tested for a magnetic state only in r²SCAN. There is no spin–orbit coupling, and no thermal or zero-point term. A cell's highest filled and lowest empty Kohn–Sham levels are given where they lie at the guest, shifted for its images, which can put them outside the gap.", "cells": "The film is modelled by 5 periodic cells, with no surface, which were chosen from 12 for a low energy and a wide gap. Each was built from chosen groups, with no dangling bond, by Wooten, Winer and Weaire's bond switching on our own rough springs, at a chosen 1.95 g/cm³, so its chemistry is assumed, and a deposited film has more defects. The learned potential PET-MAD-S 1.6 then relaxed each, with or without a brief anneal, and kept whichever of 70 or more local disturbances lowered it, and r²SCAN+rVV10 relaxed it to zero stress. This record uses 3 of them.", "check_against_measurements": "This film and charge haven't been checked. In the method's main check, which it missed, singly charged ions' barriers in SiO₂ and As₂Se₃ were about a quarter too low. Six looser comparisons were from 56% too low to 31% too high, and four disputed or doubtful measurements were missed by factors of 2 to 9.", "known_errors": "Cells' barriers scatter by a median 21% of their mean. A missed chain leaves a barrier too high, and a missed site too low. Searched twice as hard from another seed, 11 barriers under 2.8 eV moved by a mean of 7% (37% at worst). Higher ones are usually too high: 11 moved by a mean of 12% (39% at worst), mostly downwards. The RPA, at r²SCAN's structures, differed from 113 full shells' barriers by a mean of 4%, and VASP's r²SCAN from 14 barriers by 1%. In cells four times as large, 9 barriers at charge +1 moved by a mean of 1.4%, and 3 other saddles weren't found again. Real films have rarer and deeper traps, and other defects, than a few small cells do.", "film_alone": {"atoms_in_a_cell": {"Si": 40, "C": 44, "H": 60}, "density_g_per_cm3": 1.98, "r²SCAN_permittivity_at_Γ_as_a_median_of_three_cells": {"static": 5.76, "optical": 4.25}, "gap_at_Γ_eV": {"r²SCAN": 3.09, "r²SCAN+rVV10": 3.06, "PBEsol": 2.67, "HSE06": 3.7, "DD-PBE0": 4.37}}, "definitions": "A cell's barrier is the highest top on the lowest chain of hops found that takes the guest from its lowest site to a site at least 10 Å away, and counts from the lowest site. The search, in r²SCAN, pulled the guest from the low sites in many directions, ran elastic bands between some of them, converged the saddles that mattered, and relaxed to both sides of each. The other methods were run only at the first site and r²SCAN's one or two highest tops, so they can miss their own highest. It's that atom's own barrier, with no field and no other defect. The charge is the whole cell's, and the barrier has no correction for its images. The film's strain energy is that of its atoms as they stand, with the guest taken away, over the untouched film. Its lasting change compares the last site with the first, each emptied and relaxed. Two of the film's atoms count as bonded up to 0.33 Å over their covalent radii's sum, unless both are Si, Ge, B or P and they share two or more N, O or C neighbours. A bond is listed as broken or made only if their distance also changes by over 0.5 Å, and a metal's contacts with metals, Si or Ge aren't listed.", "this_charge's_mean_energy_over_the_stablest_at_mid-gap_eV": {"r²SCAN": 0.0, "HSE06": 0.0}, "mean_barrier_eV": {"r²SCAN": 2.45, "r²SCAN+rVV10": 2.43, "PBEsol": 2.14, "HSE06": 2.49, "DD-PBE0": 2.5}, "methods_spread_percent_of_r²SCAN's": 15, "methods_agree_on_the_cells'_order": true, "rates": {"about": "log₁₀ of the rate a second of such a move, from each method's mean barrier, with an assumed prefactor of 10¹³ a second, no field, and the film and the charge unchanged. An error of 0.2 eV is 1.5 powers of ten at 400 °C.", "100 °C": {"r²SCAN": -20.1, "r²SCAN+rVV10": -19.8, "PBEsol": -15.9, "HSE06": -20.6, "DD-PBE0": -20.8, "r²SCAN's_slowest_and_fastest_cells": [-25.3, -10.7]}, "400 °C": {"r²SCAN": -5.3, "r²SCAN+rVV10": -5.2, "PBEsol": -3.0, "HSE06": -5.6, "DD-PBE0": -5.7, "r²SCAN's_slowest_and_fastest_cells": [-8.2, -0.1]}}, "by_cell": {"cell 1": {"search": "12 paths that a learned potential proposed, 149 pulls (21 of them drawing together atoms of the film that had lost a bond) and 7 bands met 110 sites and 37 converged saddles, in 10,932 force calls, of which the last 3,880 gained little or nothing.", "barrier_eV": {"r²SCAN": 2.77, "r²SCAN+rVV10": 2.76, "PBEsol": 2.06, "HSE06": 2.57, "DD-PBE0": 2.6}, "r²SCAN": {"lowest_site": {"film's_bonds_changed": {"broken": {"C–H": 1}}, "neighbours_Å": "H 1.73, H 2.15, C 2.17, C 2.76", "cell's_moment_μB": 0, "film's_strain_energy_eV": 4.55, "atoms_within_3.6_Å_of_the_guest_xyz": "H 1.34 -0.42 1.01; H 1.69 0.67 -1.14; C -1.01 0.41 -1.88; H -0.24 2.36 0.19; C -1.74 -2.14 -0.03; H 0.93 -2.37 -1.11; Si -1.85 -1.23 -1.82; H 1.29 2.34 1.04; C 0.78 2.78 0.18; C -1.27 -0.56 2.70; Si 1.65 2.13 -1.46; Si -2.44 -1.26 1.46; H -1.49 2.08 2.09; Si 0.21 0.76 -3.22; H 2.34 -1.48 -2.04; H 1.39 -2.60 1.81; Si -0.43 -3.50 0.53; Si -1.06 1.21 3.21; H -3.39 0.93 0.78"}, "highest_top": {"distance_from_the_lowest_site_Å": 1.6, "film's_bonds_changed_since_then": {"made": {"C–H": 1}}, "neighbours_Å": "H 1.94, H 2.01, H 2.06, C 2.40, Si 2.65", "cell's_moment_μB": 0, "film's_strain_energy_eV": 0.61, "atoms_within_3.6_Å_of_the_guest_xyz": "H -0.43 1.25 1.41; H 0.56 -0.08 -1.93; H 1.01 1.64 -0.74; C -0.21 -1.36 1.96; Si 0.00 0.38 2.60; Si -1.34 -2.17 0.70; H -2.64 -0.03 0.32; H -1.89 1.16 -1.83; H 2.44 1.54 0.22; C 0.09 -0.45 -2.86; C 2.04 2.03 -0.67; C -2.84 -1.10 0.33; H -0.33 2.25 -2.12; C -0.71 -3.05 -0.82; H 2.38 0.53 2.27; H 2.75 -0.17 -1.91; Si -0.74 -2.11 -2.57; Si -1.64 0.30 -3.02"}, "hops": [{"top_eV": 2.35, "neighbours_at_the_top_Å": "H 1.77, C 2.30, C 2.54, C 2.58, Si 2.87", "next_site_eV": 1.13, "neighbours_there_Å": "H 2.19", "guest_moves_Å": 1.6, "film's_largest_move_Å": 3.0}, {"top_eV": 2.77, "neighbours_at_the_top_Å": "H 1.94, H 2.01, H 2.06, C 2.40, Si 2.65", "next_site_eV": 1.06, "neighbours_there_Å": "H 2.12, H 2.32", "guest_moves_Å": 8.1, "film's_largest_move_Å": 0.2, "lesser_sites_passed": 1}, {"top_eV": 2.57, "neighbours_at_the_top_Å": "H 1.94, H 2.11, H 2.14", "next_site_eV": 1.02, "neighbours_there_Å": "H 1.93, C 2.06, H 2.13, Si 2.45", "guest_moves_Å": 3.9, "film's_largest_move_Å": 1.6}], "film's_bonds_changed_at_the_end": {"broken": {"Si–C": 1}, "made": {"C–H": 1}}, "lasting_change_in_the_film_eV": -2.62}}, "cell 2": {"search": "4 paths that a learned potential proposed, 304 pulls (33 of them drawing together atoms of the film that had lost a bond) and 10 bands met 135 sites and 38 converged saddles, in 12,900 force calls, of which the last 7,618 gained little or nothing.", "barrier_eV": {"r²SCAN": 2.84, "r²SCAN+rVV10": 2.78, "PBEsol": 2.61, "HSE06": 3.07, "DD-PBE0": 3.07}, "r²SCAN": {"lowest_site": {"film's_bonds_changed": {"broken": {"Si–C": 2}, "made": {"Si–Si": 1}}, "neighbours_Å": "H 1.82, H 2.00, H 2.06, C 2.07, C 2.56, Si 2.73", "cell's_moment_μB": 0, "film's_strain_energy_eV": 2.85, "atoms_within_3.6_Å_of_the_guest_xyz": "H -0.01 1.64 0.80; H -0.07 -1.79 -0.91; H -1.43 -0.58 1.37; C 0.30 0.66 -1.94; C 0.24 -2.16 0.09; Si 1.44 1.62 1.32; C 2.30 0.05 1.13; H -1.71 1.81 -0.62; Si 2.23 -1.55 0.32; Si -1.27 -2.09 1.29; Si -0.89 2.09 -1.86; H 0.10 -0.80 3.06; H -2.00 -1.77 -1.78; H -1.28 0.30 2.94; Si -0.30 -0.56 -3.16; Si 1.99 1.11 -2.52; C -0.43 0.02 3.56"}, "highest_top": {"distance_from_the_lowest_site_Å": 4.3, "film's_bonds_changed_since_then": "none", "neighbours_Å": "H 2.02, H 2.18, H 2.18, C 2.50", "cell's_moment_μB": 0.0, "guest's_Hirshfeld_moment_μB": 0.12, "film's_strain_energy_eV": 3.06, "atoms_within_3.6_Å_of_the_guest_xyz": "H -1.23 -1.58 -0.23; H 0.70 1.32 1.59; H -0.27 1.85 -1.12; H 0.87 -2.01 0.84; C -2.39 0.73 0.10; Si -1.23 2.21 0.02; H 2.29 1.12 -0.15; C -0.09 2.09 1.50; H -1.02 0.51 -2.46; Si -2.45 -0.84 -0.94; H 1.42 -1.25 -2.31; C -1.57 -0.44 -2.55; H -1.98 -0.82 2.22; H -0.84 -1.22 -2.79; H 2.33 -2.21 -1.13; H 1.71 0.69 -2.87; C 1.24 -2.84 1.47; H -0.03 -0.14 3.50; Si -3.04 0.19 1.82"}, "hops": [{"top_eV": 1.03, "neighbours_at_the_top_Å": "C 1.98, H 2.03, H 2.15, C 2.22, Si 2.32, C 2.34, Si 3.06", "next_site_eV": 0.43, "neighbours_there_Å": "C 2.08, C 2.14, H 2.21, C 2.25, Si 2.56", "guest_moves_Å": 1.9, "film's_largest_move_Å": 1.6}, {"top_eV": 1.07, "neighbours_at_the_top_Å": "C 1.98, H 2.03, H 2.08, C 2.26, Si 2.33, C 2.43", "next_site_eV": 0.0, "neighbours_there_Å": "H 1.82, H 2.00, H 2.06, C 2.07, C 2.57, Si 2.74", "guest_moves_Å": 1.9, "film's_largest_move_Å": 1.6}, {"top_eV": 2.84, "neighbours_at_the_top_Å": "H 2.02, H 2.18, H 2.18, C 2.50", "next_site_eV": 2.23, "neighbours_there_Å": "H 1.89, H 1.94, H 2.24, C 2.25", "guest_moves_Å": 4.9, "film's_largest_move_Å": 0.5, "lesser_sites_passed": 1}, {"top_eV": 2.54, "neighbours_at_the_top_Å": "H 1.77, H 1.81, H 2.06, H 2.22", "next_site_eV": 1.9, "neighbours_there_Å": "H 1.88, H 1.97, H 1.98, H 2.18, C 2.22", "guest_moves_Å": 3.7, "film's_largest_move_Å": 0.3, "lesser_sites_passed": 1}, {"top_eV": 2.53, "neighbours_at_the_top_Å": "H 1.85, H 1.89, H 1.95, C 2.60, Si 2.64", "next_site_eV": 0.6, "neighbours_there_Å": "H 1.88, H 1.98, C 2.11, H 2.24", "guest_moves_Å": 4.8, "film's_largest_move_Å": 0.5}, {"top_eV": 1.68, "neighbours_at_the_top_Å": "H 1.84, C 2.08, C 2.28, H 2.31, Si 2.73", "next_site_eV": 0.0, "neighbours_there_Å": "H 1.82, H 2.00, H 2.06, C 2.07, C 2.57, Si 2.74", "guest_moves_Å": 4.4, "film's_largest_move_Å": 0.5, "lesser_sites_passed": 1}], "film's_bonds_changed_at_the_end": "none", "lasting_change_in_the_film_eV": 0.0}}, "cell 3": {"search": "165 pulls and 21 bands met 78 sites and 11 converged saddles, in 7,303 force calls, of which the last 3,682 gained little or nothing.", "barrier_eV": {"r²SCAN": 1.76, "r²SCAN+rVV10": 1.75, "PBEsol": 1.76, "HSE06": 1.82, "DD-PBE0": 1.82}, "r²SCAN": {"lowest_site": {"film's_bonds_changed": {"broken": {"C–H": 1}}, "neighbours_Å": "H 1.73, H 1.99, C 2.20", "cell's_moment_μB": 0, "film's_strain_energy_eV": 4.3, "atoms_within_3.6_Å_of_the_guest_xyz": "H -0.24 1.51 -0.81; H -1.92 -0.50 -0.06; C 0.86 -1.46 1.41; H 1.66 1.61 0.54; Si 1.31 -2.50 -0.03; C 2.59 1.03 0.60; H -1.11 -2.76 -0.37; C 2.44 -1.41 -1.10; Si 2.42 -0.52 1.76; H -0.97 -0.40 3.00; C -0.23 -3.07 -0.93; H -1.06 -1.26 -2.80; Si -3.26 0.21 0.09; Si -0.41 -1.77 2.74; H -2.24 2.36 0.57; H 0.68 0.48 -3.22; Si 3.24 0.31 -1.01"}, "highest_top": {"distance_from_the_lowest_site_Å": 4.6, "film's_bonds_changed_since_then": "none", "neighbours_Å": "H 1.68, H 1.86, H 1.88", "cell's_moment_μB": 0, "film's_strain_energy_eV": 4.56, "atoms_within_3.6_Å_of_the_guest_xyz": "H -0.37 1.58 -0.45; H 1.02 -0.68 1.40; H -0.94 -1.39 -0.84; H -1.63 -1.31 1.31; H 1.14 -1.43 -1.95; H -1.14 1.82 1.91; Si 1.50 -2.15 1.49; H 2.67 1.14 0.93; H -1.61 -0.80 -2.47; Si -1.07 -2.91 -0.61; H 2.81 -1.64 -0.44; C 0.05 -3.22 0.90; C -2.58 -1.33 1.85"}, "hops": [{"top_eV": 1.76, "neighbours_at_the_top_Å": "H 1.68, H 1.86, H 1.88", "next_site_eV": 1.22, "neighbours_there_Å": "H 1.71, H 1.95, H 2.07, H 2.23, H 2.28", "guest_moves_Å": 7.0, "film's_largest_move_Å": 5.1, "lesser_sites_passed": 3}, {"top_eV": 1.42, "neighbours_at_the_top_Å": "H 1.71, H 1.87, H 2.29, C 2.31", "next_site_eV": 0.0, "neighbours_there_Å": "H 1.73, H 1.99, C 2.20", "guest_moves_Å": 4.3, "film's_largest_move_Å": 5.1, "lesser_sites_passed": 1}], "film's_bonds_changed_at_the_end": "none", "lasting_change_in_the_film_eV": 0.0}}}, "notes_on_the_results": {"doubts": ["At the highest top in cell 2, in PBEsol, a hole lies in the film, or in a new bond between its anions."]}, "run_times": ["further relaxations at one charge, in r²SCAN at the searches' cutoff, in our DFT code, 3 runs (145 atoms): 963 to 1,340 s each on 8 vCPUs (AMD EPYC).", "a stretch of the search for hops, in r²SCAN at the searches' cutoff, in our DFT code, 7 runs (145 atoms): 3,207 to 7,425 s each on 8 vCPUs (AMD EPYC, Intel Xeon).", "searches for saddles and their ends with a learned potential, and not DFT, 4 runs (145 atoms): 405 to 567 s each on one shared H100.", "saddles from proposed paths, in r²SCAN at the searches' cutoff, in our DFT code, 2 runs (145 atoms): 997 to 4,697 s each on 8 vCPUs (AMD EPYC).", "a stretch of the search for hops, in r²SCAN at the searches' cutoff, in our DFT code, 2 runs (145 atoms): 1,339 to 3,644 s each on 16 vCPUs (AMD EPYC).", "single points in r²SCAN, with the search for lower states, in our DFT code, 9 runs (144 to 145 atoms): 67 to 890 s each on 8 vCPUs (AMD EPYC, Intel Xeon).", "single points in r²SCAN, then r²SCAN+rVV10, then PBEsol, with the search for lower states, in our DFT code, 6 runs (145 atoms): 53 to 728 s each on 8 vCPUs (AMD EPYC, Intel Xeon).", "single points in HSE06, then DD-PBE0, with the search for lower states, in our DFT code, 6 runs (145 atoms): 172 to 1,203 s each on 16 vCPUs (AMD EPYC 9755, Intel Xeon, Intel Xeon 6975P-C).", "relaxations of the film with the guest taken out, in r²SCAN at the searches' cutoff, in our DFT code, 3 runs (144 atoms): 193 to 585 s each on 4 vCPUs (AMD EPYC, Intel Xeon).", "bands that could complete a lower chain, in r²SCAN at the searches' cutoff, in our DFT code (145 atoms): 25 s on one H100."]}